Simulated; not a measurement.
{"formula": "Y3Mg3IrPdCu", "space_group": "P-6", "property": "Bader charges", "method": {"name": "r²SCAN, with Bader's analysis of the density", "program": "our DFT code", "known_error": "In our tests on over 100 crystals, our DFT code's and VASP's mean charges of an element differed by 0.01 e in the median, and by about 0.3 e at most, in perchlorates, where our DFT code's match a calculation with all the electrons."}, "notes": ["A Bader charge is not an oxidation state: in a salt it's usually smaller, and in an alloy it also counts how the atoms share the space.", "Our own script averages the atoms' charges, and gives any maximum of the density on a bond between two like atoms of a non-metal or metalloid to those atoms.", "Electrons between the atoms, as in an electride, count as an atom's unless the density has a maximum there.", "The values leave out spin–orbit coupling."], "structure": {"cell": {"a": 7.451, "c": 3.95}, "sites": [["Y", "3j", 0.0747, 0.3193, 0], ["Mg", "3k", 0.4224, 0.3335, 0.5], ["Ir", "1b", 0, 0, 0.5], ["Pd", "1d", "1/3", "2/3", 0.5], ["Cu", "1e", "2/3", "1/3", 0]], "relaxed_in": "r²SCAN", "starting_structure": "a calculated one from the Open Quantum Materials Database"}, "values": {"mean_charges_e": {"Y": 1.57, "Mg": 1.33, "Ir": -3.25, "Pd": -2.45, "Cu": -2.99}, "mean_basin_volumes_Å3": {"Y": 16.9, "Mg": 8.2, "Ir": 39.4, "Pd": 36.5, "Cu": 38.7}}, "ground_state": {"method": "r²SCAN", "program": "our DFT code", "energy_above_hull_meV_per_atom": 0, "magnetic_order": "none"}, "run_times": {"this_property": ["Our DFT code, r²SCAN single point with Bader charges (9 atoms, 588 k-points): 31 s on 4 vCPUs (AMD EPYC)."]}}